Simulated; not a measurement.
{"formula": "BeSe", "space_group": "P6_3mc", "property": "Raman spectrum", "method": {"name": "harmonic modes at Γ, from force constants, Born charges and Raman tensors by perturbation theory in r²SCAN, with Placzek's formula for a powder's areas at 532 nm and 300 K, off resonance", "program": "The DFT code, with our own scripts for the modes, their symmetries and their areas", "known_error": "In our tests on 40 insulators, half of 110 measured Raman lines were met within 1.4%, and nine in ten within 7%; the line of largest area was the one that is measured strongest in 8 of 10 crystals (whose spectra we took from memory), and no efficiency was set against a measured one."}, "notes": ["Strongest means of largest area. Widths aren't calculated, and a narrow line may stand taller.", "Only a few kinds of bond are examined in naming a mode's motion, so it may also stretch others.", "Stability away from Γ wasn't calculated.", "The remaining notes are on the crystal's structure and ground state.", "The gap in r²SCAN is typically 20 to 30% too narrow, by our tests."], "caution": "Some of these results are doubtful; see the notes after them.", "values": {"lines_allowed_by_symmetry": 4, "strongest_line_cm-1": 492, "strongest_line_percent_of_area": 38, "strongest_line_efficiency_1e-9_per_cm_per_sr": 88, "total_efficiency_1e-9_per_cm_per_sr": 230, "lines": [{"frequency_cm-1": 102, "symmetry": "E2", "area_percent_of_strongest": 21, "kinetic_energy_and_motion": "Se 92%"}, {"frequency_cm-1": 472, "symmetry": "E2", "area_percent_of_strongest": 94, "kinetic_energy_and_motion": "Be 92%; stretches Be–Se"}, {"frequency_cm-1": 492, "symmetry": "A1", "area_percent_of_strongest": 100, "kinetic_energy_and_motion": "Be 90%; stretches Be–Se"}, {"frequency_cm-1": 498, "symmetry": "E1", "area_percent_of_strongest": 48, "kinetic_energy_and_motion": "Be 90%; stretches Be–Se"}], "optical_modes_by_where_symmetry_allows_them": {"Raman": "2E2", "Raman and infrared": "A1 + E1", "neither Raman nor infrared": "2B1"}, "mean_electronic_permittivity": 5.56}, "measured": ["Measured on BeSe (F-43m): electronic permittivity 6.1."], "structure": {"cell": {"a": 3.64, "c": 6.004}, "sites": [["Be", "2b", "1/3", "2/3", 0], ["Se", "2b", "1/3", "2/3", 0.3738]], "relaxed_in": "r²SCAN", "starting_structure": "a calculated one from the Alexandria database"}, "ground_state": {"method": "r²SCAN", "program": "dft", "energy_above_hull_meV_per_atom": 7, "magnetic_order": "none"}, "notes_on_the_results": {"notes": ["The line at 472 cm⁻¹ is 94% as strong as the strongest, so a small error could make them change places.", "In the vibration at 492 cm⁻¹, with the largest move of an atom taken as 0.1 Å, the first-order changes of length include −0.04 to +0.11 Å for Be–Se (2.23 to 2.24 Å long).", "Polar modes are given at their transverse frequencies, with only the Raman area that is scattered within about 15 cm⁻¹ of those. Their longitudinal and oblique waves scatter at other frequencies, up to 573 cm⁻¹, and are left out of the lines, the total and the shares.", "The remaining notes are on the crystal's structure and ground state.", "The crystal lies 7 meV per atom above another structure of this formula, one from the Materials Project in space group F-43m."]}, "run_times": {"this_property": ["r²SCAN DFPT Γ-point phonons, permittivity and Born charges with their ground state (4 atoms, 196 k-points, further k-points of its own for the field's response): 19 s on 4 vCPUs (AMD EPYC).", "r²SCAN DFPT Raman tensors and χ⁽²⁾ with their ground state (4 atoms, 75 k-points, 486-point k-mesh for the density and further k-points of its own for the field's response): 22 s on 16 vCPUs (AMD EPYC).", "Together these used 7.1 vCPU-minutes."]}}